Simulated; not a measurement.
{"formula": "GdVF6", "space_group": "Fm-3m", "property": "Mössbauer parameters", "of": {"nucleus": "155Gd"}, "method": {"name": "r²SCAN", "program": "dft", "known_error": "In our tests its isomer shifts missed 17 measured ones by 0.02 mm/s on average, of a range of 0.7."}, "notes": ["The parameters are for atoms at rest. Velocities are for the γ ray of 86.5 keV. They are calculated without the U, on the structure and in the magnetic order that r²SCAN+U gave. The coupling is eQVzz, for the ground level's tabulated quadrupole moment Q of +1270 mb (Stone, IAEA, INDC(NDS)-0833, 2021).", "The isomer shift is against a source in SmPd₃, from the density at the nucleus by a straight line that is fitted to the measured shifts of 17 sites. Thirteen of those sites are in closely related silicides, and none is in an oxide. In our tests on three metals, Vzz was 0.4 to 1.6 times the measured one.", "Spin–orbit coupling is left out, which can move the gradients at and beside Gd. In our tests it moved some heavy elements' by next to nothing, and Bi's in Bi₂Se₃ by over half.", "The gradients are those of the magnetic state, whose order, uneven filling of the orbitals or slight distortion can give a site a gradient or an asymmetry that the structure's symmetry forbids.", "The remaining notes are on the crystal's structure and ground state.", "In our tests on five chlorides and bromides, the gap in r²SCAN with a U was up to 1.5 eV too narrow. We have tested no fluoride, whose gap may be several eV too narrow.", "r²SCAN+U can choose the wrong magnetic order, or give one to a crystal that really has none."], "caution": "The crystal's structure or ground state is in some doubt; see the notes after the results.", "values": {"sites": {"Gd": {"isomer_shift_mm_per_s": 0.61, "quadrupole_coupling_mm_per_s": 0.16, "Vzz_1e21_V_per_m2": 0.36, "asymmetry": 0, "Vzz_axis": "along ⟨111⟩"}}}, "structure": {"cell": {"a": 8.316}, "sites": [["Gd", "4a", 0, 0, 0], ["V", "4b", 0.5, 0.5, 0.5], ["F", "24e", 0.2667, 0, 0]], "relaxed_in": "r²SCAN+U (U = 1 eV on V)", "starting_structure": "a calculated one from the Open Quantum Materials Database"}, "ground_state": {"method": "r²SCAN+U", "program": "dft", "energy_above_hull_meV_per_atom": 71, "magnetic_order": "ferrimagnetic", "kind_of_order_is_decided_in_this_method": false}, "notes_on_the_results": {"notes": ["No hyperfine field is given, since in our tests at Eu and Gd its contact part was 3 to 8 times the whole measured field.", "The structure's symmetry would allow no gradient at Gd, but the ordered orbitals break that symmetry.", "The remaining notes are on the crystal's structure and ground state.", "The magnetic order is undecided, since the lowest states are too close to rank with confidence.", "The gap depends on the order: in r²SCAN+U and on the same k-points, another state, with opposed spins and no net moment, has a gap that is 0.09 eV wider.", "The electrons with a U may settle in several states, and this is the lowest that a search found in this cell."]}, "run_times": {"this_property": ["r²SCAN single point, 2 runs (8 atoms, spin-polarised): 11 s (4×4×4 k-mesh) and 22 s (7×7×7 k-mesh) on 4 vCPUs (Intel Xeon).", "r²SCAN single point with electric field gradients (8 atoms, 7×7×7 k-mesh, spin-polarised): 20 s on 4 vCPUs (Intel Xeon).", "Together these used 3.5 vCPU-minutes."]}}